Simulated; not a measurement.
{"conductor": "NiAl (CsCl type)", "space_group": "Pm-3m (221)", "shape": "a free-standing (110) film", "atoms_in_the_bare_cut's_repeat": "Al3Ni3", "cover_on_the_upper_face": "F", "nominal_thickness_nm_at_r²SCAN's_lattice": 0.61, "series": ["The (110) films of NiAl (CsCl type), with F on the upper face", "Covers on the 0.61 nm (110) film of NiAl (CsCl type)"], "about": "The ballistic conductance counts the channels that are open along the current, with the atoms at rest. It's the most that this perfect periodic structure could pass, with ideal contacts, and isn't a resistivity: a real line conducts far less once it's longer than a mean free path, and roughness can scatter its surface's states most.", "method": "Plane-wave PAW DFT in VASP, in r²SCAN, PBEsol and RPBE, at 450 eV, with the datasets F, Al and Ni, about 13 Å of vacuum and no dipole correction. The structure is r²SCAN's, and in PBEsol and RPBE it's scaled evenly to that method's own bulk volume, without being relaxed again. The self-consistent run, which gives the work function, has a Gaussian smearing of 0.06 eV, and k-points that span 60 Å or more. In its fixed potential we took the bands and their slopes at 609 k-points in r²SCAN, on a mesh that is 2 times as fine near the Fermi level. Our own script then continued each level linearly across its cell of that mesh, found the chemical potential at 300 K, and averaged the number of open channels over the electrons' energies. The bulk's values are calculated likewise, along the same direction. The nominal thickness is that of a layer that holds the conductor's atoms at the bulk's mean volume for an atom. The adsorption energy is over the bare film and half of a molecule of F2, at 0 K and with no zero-point energy, so a negative one binds. 1 fΩ m² is 10⁻¹⁵ Ω m², and one quantum is 77.5 µS.", "structure_found_by": "It's a flat cut through the crystal. It keeps r²SCAN's bulk lattice along its plane, in the shortest repeat. PBEsol relaxed all its atoms, both as cut and from a shaken start with no symmetry. The shaken one ended no lower, to within 4 meV, so r²SCAN then relaxed the other. Longer repeats and other packings weren't searched, so it needn't be the lowest form, and a real film might reconstruct or break up. One F atom in each repeat was then set on the upper face at 6 places in turn, and the whole film was shaken and relaxed in PBEsol. Those ended up to 0.29 eV apart, and r²SCAN relaxed the lowest, in any symmetry that it nearly had and that cost it no energy. It did the same for the next that was over 0.02 eV higher, and this is the lower of the two. Other coverages, other orders and starts beneath the face weren't tried. The cover has one atom in each repeat of the bare film, or 8.6 per nm². It's perfectly ordered, so it changes the bands but scatters nothing. Its atoms lie 2.9 Å apart, in rows that are 4.0 Å apart and run at 0° to [001] and 90° to [1-10]. r²SCAN's relaxation has 0.1 eV of smearing, and k-points that span 40 Å or more. With those it also tried a start with parallel moments and one with mixed signs. No moment of 0.1 μB stayed that lowers the cell by 3 meV, so the final runs start with no spin.", "tests": "Our sums gave free electrons' exact conductance within 1% in one, two and three dimensions, but they can miscount at a node or a small gap, usually upwards, unless the mesh there is very fine. Several metals' bulk conductances are within about 1% of those that a second code, our DFT code, gave by another method, and CoSi's and CuAl2's within 3%. A finer mesh moved most tested bulks' by at most about 1%. In seven films, of Cu, Ru, Mo, NiAl, MoP, CoSi and NbAs, a cutoff of 600 eV, 5 Å more vacuum, denser k-points or a finer mesh for the bands moved r²SCAN's conductance by at most 1.1%, its excess energy by 0.4% and its work function by 0.03 eV (0.7%). ", "lab_check": "The conductance hasn't been checked against measurements. The work functions missed our check, on 24 clean faces of ten elements, in films of 1.5 nm or more, against Derry, Kern and Worth's recommended values (as arXiv:1902.07811 quotes them). On average r²SCAN's were 0.28 eV (5.9%) off, PBEsol's 0.20 eV (4.2%) and RPBE's 0.41 eV (8.7%), mostly too low, where our mark was 5%. Their changes between faces were 38 to 43% off, against a mark of 35%, though about 89% had the right sign.", "results": {"r²SCAN": {"ballistic_conductance_along": {"[001]": {"in_quanta_of_2e2_over_h_per_nm_of_width": 6.48, "per_area_of_the_cross_section_per_fOhm_m2": 0.827, "the_bulk's_per_fOhm_m2": 0.988, "over_the_bulk's": 0.838, "over_the_bare_film's": 0.697, "quanta_with_the_chemical_potential_shifted_by_eV": {"-0.2": 6.02, "-0.1": 5.81, "+0.1": 7.27, "+0.2": 6.93}, "conductivity_over_the_bulk's_if_all_states_had_one_lifetime": 0.481}, "[1-10]": {"in_quanta_of_2e2_over_h_per_nm_of_width": 6.97, "per_area_of_the_cross_section_per_fOhm_m2": 0.89, "the_bulk's_per_fOhm_m2": 1.03, "over_the_bulk's": 0.865, "over_the_bare_film's": 1.04, "quanta_with_the_chemical_potential_shifted_by_eV": {"-0.2": 7.15, "-0.1": 7.19, "+0.1": 6.69, "+0.2": 6.52}, "conductivity_over_the_bulk's_if_all_states_had_one_lifetime": 0.689}}, "density_of_states_at_the_chemical_potential_per_eV_and_atom_of_the_conductor": 0.49, "the_bulk's_density_of_states": 0.391, "mean_of_the_two_faces'_work_functions_eV": 4.98, "adsorption_energy_eV_per_atom": -3.92}, "PBEsol": {"lengths_scaled_by": 1.0003, "ballistic_conductance_along": {"[001]": {"in_quanta_of_2e2_over_h_per_nm_of_width": 6.72, "per_area_of_the_cross_section_per_fOhm_m2": 0.857, "the_bulk's_per_fOhm_m2": 0.995, "over_the_bulk's": 0.862, "over_the_bare_film's": 0.715, "quanta_with_the_chemical_potential_shifted_by_eV": {"-0.2": 6.08, "-0.1": 5.99, "+0.1": 7.28, "+0.2": 6.91}, "conductivity_over_the_bulk's_if_all_states_had_one_lifetime": 0.498}, "[1-10]": {"in_quanta_of_2e2_over_h_per_nm_of_width": 7.1, "per_area_of_the_cross_section_per_fOhm_m2": 0.907, "the_bulk's_per_fOhm_m2": 1.03, "over_the_bulk's": 0.879, "over_the_bare_film's": 1.03, "quanta_with_the_chemical_potential_shifted_by_eV": {"-0.2": 7.33, "-0.1": 7.49, "+0.1": 6.71, "+0.2": 6.5}, "conductivity_over_the_bulk's_if_all_states_had_one_lifetime": 0.707}}, "density_of_states_at_the_chemical_potential_per_eV_and_atom_of_the_conductor": 0.511, "the_bulk's_density_of_states": 0.401, "mean_of_the_two_faces'_work_functions_eV": 5.0, "adsorption_energy_eV_per_atom": -3.76}, "RPBE": {"lengths_scaled_by": 1.0186, "ballistic_conductance_along": {"[001]": {"in_quanta_of_2e2_over_h_per_nm_of_width": 6.54, "per_area_of_the_cross_section_per_fOhm_m2": 0.819, "the_bulk's_per_fOhm_m2": 0.966, "over_the_bulk's": 0.848, "over_the_bare_film's": 0.708, "quanta_with_the_chemical_potential_shifted_by_eV": {"-0.2": 5.89, "-0.1": 5.72, "+0.1": 7.08, "+0.2": 6.68}, "conductivity_over_the_bulk's_if_all_states_had_one_lifetime": 0.493}, "[1-10]": {"in_quanta_of_2e2_over_h_per_nm_of_width": 6.94, "per_area_of_the_cross_section_per_fOhm_m2": 0.87, "the_bulk's_per_fOhm_m2": 0.997, "over_the_bulk's": 0.872, "over_the_bare_film's": 0.988, "quanta_with_the_chemical_potential_shifted_by_eV": {"-0.2": 7.19, "-0.1": 7.17, "+0.1": 6.81, "+0.2": 6.46}, "conductivity_over_the_bulk's_if_all_states_had_one_lifetime": 0.701}}, "density_of_states_at_the_chemical_potential_per_eV_and_atom_of_the_conductor": 0.534, "the_bulk's_density_of_states": 0.425, "mean_of_the_two_faces'_work_functions_eV": 4.84, "adsorption_energy_eV_per_atom": -3.53}}, "agreement_on_the_conductance_per_area": {"[001]": {"range_across_methods_as_percent_of_their_mean": 5, "it_is": "below the bulk's in every method"}, "[1-10]": {"range_across_methods_as_percent_of_their_mean": 4, "it_is": "below the bulk's in every method"}}, "inside_the_film": {"about": "In r²SCAN. The shares of the conductance along [001] weigh each state by its projections on the atoms' spheres, which favour d orbitals.", "layers": 3, "spacings_of_the_top_layers_in_the_bulk_and_here_A": [[2.023, 2.036], [2.023, 2.026]], "the_cover": {"atoms_per_nm2": 8.6, "height_over_the_conductor's_highest_atom_A": 1.25, "bonds_within_1.25_times_its_shortest_A": {"Al": [1.9, 1.9]}, "percent_of_the_conductance": 3.5}, "percent_of_the_conductance_by_layer_from_the_top": [["AlNi", 38.6], ["AlNi", 30.3], ["AlNi", 27.6]]}, "structure_in_r²SCAN": {"repeat_A": [[2.8616, 0.0, 0.0], [0.0, 4.0469, 0.0]], "currents'_directions": {"[001]": [1.0, 0.0, 0.0], "[1-10]": [0.0, 1.0, 0.0]}, "atoms_A": [["Al", 1.641, 1.796, 7.296], ["Ni", 0.21, -0.228, 7.387], ["Al", 1.641, -0.228, 9.253], ["Ni", 0.21, 1.796, 9.483], ["Al", 1.641, 1.796, 11.713], ["Ni", 0.21, -0.228, 11.095], ["F", 0.21, 1.796, 12.964]]}, "run_times": ["r²SCAN relaxation of a bulk crystal, in VASP, 2 runs (2 atoms): 11 to 27 s each on 16 vCPUs (AMD EPYC).", "r²SCAN bands of a bulk crystal, in VASP (2 atoms): 209 s on 16 vCPUs (AMD EPYC).", "PBEsol relaxation of a bulk crystal, in VASP, 2 runs (2 atoms): 7 to 8 s each on 16 vCPUs (AMD EPYC).", "PBEsol bands of a bulk crystal, in VASP (2 atoms): 84 s on 16 vCPUs (AMD EPYC).", "RPBE relaxation of a bulk crystal, in VASP, 2 runs (2 atoms): 8 to 10 s each on 16 vCPUs (AMD EPYC).", "RPBE bands of a bulk crystal, in VASP (2 atoms): 85 s on 16 vCPUs (AMD EPYC).", "PBEsol relaxation of a film, in VASP, 10 runs (6 to 7 atoms): 33 to 587 s each on 16 vCPUs (AMD EPYC).", "r²SCAN relaxation of a film, in VASP, 3 runs (6 to 7 atoms): 82 to 361 s each on 16 vCPUs (AMD EPYC).", "r²SCAN single point of a film, in VASP, 7 runs (6 to 7 atoms): 106 to 274 s each on 16 vCPUs (AMD EPYC).", "r²SCAN bands of a film, in VASP, 2 runs (6 to 7 atoms): 885 to 963 s each on 16 vCPUs (AMD EPYC).", "r²SCAN single point of a bulk crystal, in VASP (2 atoms): 75 s on 16 vCPUs (AMD EPYC).", "PBEsol bands of a film, in VASP, 2 runs (6 to 7 atoms): 297 to 376 s each on 16 vCPUs (AMD EPYC).", "PBEsol single point of a bulk crystal, in VASP (2 atoms): 38 s on 16 vCPUs (AMD EPYC).", "RPBE bands of a film, in VASP, 2 runs (6 to 7 atoms): 335 to 684 s each on 16 vCPUs (AMD EPYC, Intel Xeon).", "RPBE single point of a bulk crystal, in VASP (2 atoms): 42 s on 16 vCPUs (AMD EPYC).", "PBEsol relaxation of a film, in VASP, which ended unfinished, 2 runs (7 atoms): 610 to 723 s each on 16 vCPUs (AMD EPYC).", "r²SCAN relaxation of a molecule, in VASP, 2 runs (2 atoms): 22 to 31 s each on 16 vCPUs (AMD EPYC).", "r²SCAN single point of a molecule, in VASP (2 atoms): 42 s on 16 vCPUs (AMD EPYC).", "PBEsol single point of a film, in VASP (6 atoms): 57 s on 16 vCPUs (AMD EPYC).", "PBEsol relaxation of a molecule, in VASP, 2 runs (2 atoms): 6 to 47 s each on 16 vCPUs (AMD EPYC).", "PBEsol single point of a molecule, in VASP (2 atoms): 12 s on 16 vCPUs (AMD EPYC).", "RPBE single point of a film, in VASP (6 atoms): 58 s on 16 vCPUs (AMD EPYC).", "RPBE relaxation of a molecule, in VASP, 2 runs (2 atoms): 8 to 17 s each on 16 vCPUs (AMD EPYC).", "RPBE single point of a molecule, in VASP (2 atoms): 12 s on 16 vCPUs (AMD EPYC)."]}